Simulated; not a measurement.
{"formula": "MgIr4B3", "space_group": "Pmmm", "property": "electric field gradients and quadrupole couplings", "method": {"name": "r²SCAN", "program": "dft", "known_error": "These runs use's own PAW data, which differ from the ground state's."}, "notes": ["The gradients are for atoms at rest. Vzz is the tensor's principal value of largest size. A coupling is the size of eQVzz/h, for the isotope's tabulated quadrupole moment Q (Stone, IAEA, INDC(NDS)-0833, 2021). A site's number counts its element's sites in the structure's order.", "Spin–orbit coupling is left out, which can move the gradients at and beside Ir. In our tests it moved some heavy elements' by next to nothing, and Bi's in Bi₂Se₃ by over half."], "caution": "Some of these results are doubtful; see the notes after them.", "values": {"sites": {"Mg1": {"Vzz_1e21_V_per_m2": -0.77, "asymmetry": 0.1, "isotope": "25Mg", "quadrupole_coupling_size_MHz": 3.73, "highest_NQR_line_MHz": 1.12}, "Mg2": {"Vzz_1e21_V_per_m2": -0.72, "asymmetry": 0.26, "isotope": "25Mg", "quadrupole_coupling_size_MHz": 3.46, "highest_NQR_line_MHz": 1.02}, "Ir1": {"Vzz_1e21_V_per_m2": -4.94, "asymmetry": 0.8, "Vzz_axis": "along a", "isotope": "191Ir", "quadrupole_coupling_size_MHz": 97.5, "highest_NQR_line_MHz": 53.7}, "Ir2": {"Vzz_1e21_V_per_m2": -15.5, "asymmetry": 0.39, "Vzz_axis": "along a", "isotope": "191Ir", "quadrupole_coupling_size_MHz": 305, "highest_NQR_line_MHz": 157}, "Ir3": {"Vzz_1e21_V_per_m2": 3.9, "asymmetry": 0.79, "Vzz_axis": "along a", "isotope": "191Ir", "quadrupole_coupling_size_MHz": 76.9, "highest_NQR_line_MHz": 42.3}, "Ir4": {"Vzz_1e21_V_per_m2": -11.1, "asymmetry": 0.83, "Vzz_axis": "along a", "isotope": "191Ir", "quadrupole_coupling_size_MHz": 219, "highest_NQR_line_MHz": 121}, "B1": {"Vzz_1e21_V_per_m2": -0.22, "asymmetry": 0.1, "isotope": "11B", "quadrupole_coupling_size_MHz": 0.212, "highest_NQR_line_MHz": 0.106}, "B2": {"Vzz_1e21_V_per_m2": 0.88, "asymmetry": 0.01, "isotope": "11B", "quadrupole_coupling_size_MHz": 0.86, "highest_NQR_line_MHz": 0.43}, "B3": {"Vzz_1e21_V_per_m2": 0.37, "asymmetry": 0.01, "isotope": "11B", "quadrupole_coupling_size_MHz": 0.366, "highest_NQR_line_MHz": 0.183}}}, "structure": {"cell": {"a": 2.815, "b": 2.846, "c": 23.535}, "sites": [["Mg", "1a", 0, 0, 0], ["Mg", "1d", 0.5, 0, 0.5], ["Ir", "2q", 0, 0, 0.3062], ["Ir", "2r", 0, 0.5, 0.4137], ["Ir", "2s", 0.5, 0, 0.1977], ["Ir", "2t", 0.5, 0.5, 0.0875], ["B", "2q", 0, 0, 0.1228], ["B", "2r", 0, 0.5, 0.2399], ["B", "2s", 0.5, 0, 0.3758]], "relaxed_in": "r²SCAN", "starting_structure": "a guess, made by putting other elements into another crystal's structure, and relaxing or resizing it with learned potentials"}, "ground_state": {"method": "r²SCAN", "program": "dft", "energy_above_hull_meV_per_atom": 7, "magnetic_order": "none"}, "notes_on_the_results": {"notes": ["At Ir3, a coarser mesh of k-points changes the gradient by 8%.", "By Löwdin's projections in the DFT code, Ir1's d orbitals hold 7.85 electrons, and dxy + dx²−y² − (dxz + dyz)/2 − dz² is −0.11, with z along the axis of Vzz; Ir2's d orbitals hold 8.04 electrons, and dxy + dx²−y² − (dxz + dyz)/2 − dz² is +0.18, with z along the axis of Vzz; Ir4's d orbitals hold 8.02 electrons, and dxy + dx²−y² − (dxz + dyz)/2 − dz² is +0.24, with z along the axis of Vzz. These counts move charge from anions to cations, so they compare only between sites with like neighbours, and to about 0.03 electron. A positive imbalance makes Vzz more positive, but uneven p orbitals, which aren't counted, often outweigh it.", "The gradient at Ir1, Ir2, Ir3 and Ir4 is less sure than the known error says.", "At Mg1, Mg2, B1, B2 and B3, a coarser mesh of k-points may change the gradient by up to a quarter, or by 0.04 × 10²¹ V/m² where it is small.", "Where the asymmetry is near 1, Vzz's sign and axis say little."]}, "run_times": {"this_property": ["r²SCAN single point with electric field gradients (16 atoms, 960 k-points): 3.7 min on 4 vCPUs (Intel Xeon).", "r²SCAN single point with electric field gradients on a coarser k-mesh as a check (16 atoms, 540 k-points): 28 s on 4 vCPUs (Intel Xeon).", "r²SCAN single point (16 atoms, 540 k-points): 20 s on 16 vCPUs (AMD EPYC).", "Together these used 22 vCPU-minutes."]}}